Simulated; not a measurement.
{"formula": "Mg5Ir2AgIn2", "space_group": "P4/mbm", "property": "orbital make-up of the electronic states", "method": {"name": "r²SCAN, with Löwdin's projections of the states", "program": "our DFT code", "known_error": "In our tests on 61 crystals, our DFT code and VASP agreed within 0.05 eV on a centre and 1 point on a share nine times in ten, but another choice of orbitals often changes a share by 10 to 60% of itself, and typically moves a centre by 0.1 eV, or by 0.3 for an early metal's d and 0.7 for a metal's p."}, "notes": ["Our DFT code projects the states on free atoms' orbitals, made orthogonal by Löwdin's method, and our own script averages over energy, so counts and shares are approximate.", "A shell's centre is the mean energy of the middle 80% of its filled states, over all its element's atoms, and its marks are the means around their 10% and 90% points. Its count includes its share of the bonds, so a formally empty shell has one too.", "Energies are from the Fermi level, and states are counted down to −12 eV, or −17 for In 5s and In 5p. A shell may have gaps between its marks, so its centre is a mean and needn't be a level. Weight in a distant band can pull a mark far out, and the centre too.", "Densities of states are of both spins, and are converged to about 5%, except beside narrow peaks and in dips. Those at the Fermi level are averaged over about 0.1 eV, so beside a steep edge they take in its tail.", "These states are calculated without spin–orbit coupling, which would split In 5p and Ir 5d."], "caution": "Some of these results are doubtful; see the notes after them.", "values": {"filled_shells": {"Ir 5d": {"electrons_per_atom": 8.6, "centre_eV": -2.56, "lower_mark_eV": -4.0, "upper_mark_eV": -1.3}, "Ag 4d": {"electrons_per_atom": 9.9, "centre_eV": -5.22, "lower_mark_eV": -5.6, "upper_mark_eV": -4.6}, "In 5s": {"electrons_per_atom": 1.5, "centre_eV": -6.06, "lower_mark_eV": -8.1, "upper_mark_eV": -2.6}, "In 5p": {"electrons_per_atom": 2.9, "centre_eV": -3.06, "lower_mark_eV": -6.0, "upper_mark_eV": -0.6}}, "states_at_the_fermi_level_per_eV_per_atom": 0.28, "mean_states_per_eV_per_atom_in_ranges_from_the_fermi_level": {"−1.5 to 0 eV": 0.39, "−0.3 to 0 eV": 0.3, "0 to 0.3 eV": 0.31, "0 to 1.5 eV": 0.35}, "shares_at_the_fermi_level_percent": {"In 5p": 31, "Ir 5d": 24, "In 5s": 4, "Ag 4d": 1, "the rest": 41}, "states_at_the_fermi_level_per_eV_per_atom_of_its_element": {"Ir 5d": 0.33, "Ag 4d": 0.021, "In 5s": 0.055, "In 5p": 0.43}}, "structure": {"cell": {"a": 9.529, "c": 4.169}, "sites": [["Mg", "2c", 0, 0.5, 0.5], ["Mg", "8j", 0.0784, 0.2059, 0.5], ["Ir", "4g", 0.3789, 0.8789, 0], ["Ag", "2a", 0, 0, 0], ["In", "4g", 0.172, 0.672, 0]], "relaxed_in": "r²SCAN", "starting_structure": "a calculated one from the Alexandria database"}, "ground_state": {"method": "r²SCAN", "program": "our DFT code", "energy_above_hull_meV_per_atom": 100, "magnetic_order": "none"}, "notes_on_the_results": {"notes": ["Within 1.5 eV of the Fermi level the density of states, per eV and atom and averaged over about 0.1 eV, is highest (0.63) at −1.45 eV. Within 1.5 eV of the Fermi level it is lowest (0.28) at −0.05 eV.", "The rest of the states lies in shells that aren't named, such as most elements' outer s, or in no orbital, as between the atoms. At the Fermi level it is so large that the named shells are a poor description. Most metals' empty p shells aren't projected on, so their neighbours' counts and shares take in part of that weight."]}, "run_times": {"this_property": ["Our DFT code, r²SCAN single point with density of states (20 atoms, 144 k-points, 784-point k-mesh for the density of states): 82 s on 16 vCPUs (Intel Xeon)."]}}